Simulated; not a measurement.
{"formula": "Ba2Ag5In5", "space_group": "Pmmm", "property": "Bader charges", "method": {"name": "r²SCAN, with Bader's analysis of the density", "program": "our DFT code", "known_error": "In our tests on over 100 crystals, our DFT code's and VASP's mean charges of an element differed by 0.01 e in the median, and by about 0.3 e at most, in perchlorates, where our DFT code's match a calculation with all the electrons."}, "notes": ["Sites are numbered by element in the order of the structure's list, and are given only where an element's atoms differ by 0.05 e or more.", "A Bader charge is not an oxidation state: in a salt it's usually smaller, and in an alloy it also counts how the atoms share the space.", "Our own script averages the atoms' charges, and gives any maximum of the density on a bond between two like atoms of a non-metal or metalloid to those atoms.", "Electrons between the atoms, as in an electride, count as an atom's unless the density has a maximum there."], "values": {"mean_charges_e": {"Ba": 1.22, "Ag": -0.45, "In": -0.03}, "charges_of_unlike_sites_e": {"Ag1": -0.41, "Ag2": -0.46, "In1": -0.33, "In2": 0.07, "In3": 0.01}, "mean_basin_volumes_Å3": {"Ba": 29.0, "Ag": 24.6, "In": 24.9}}, "structure": {"cell": {"a": 4.615, "b": 6.061, "c": 10.924}, "sites": [["Ba", "1a", 0, 0, 0], ["Ba", "1g", 0, 0.5, 0.5], ["Ag", "1d", 0.5, 0, 0.5], ["Ag", "4v", 0.5, 0.248, 0.2563], ["In", "1f", 0.5, 0.5, 0], ["In", "2q", 0, 0, 0.3351], ["In", "2r", 0, 0.5, 0.1838]], "relaxed_in": "r²SCAN", "starting_structure": "a calculated one from the Alexandria database"}, "ground_state": {"method": "r²SCAN", "program": "our DFT code", "energy_above_hull_meV_per_atom": 89, "magnetic_order": "none"}, "notes_on_the_results": {"notes": ["The remaining notes are on the crystal's structure and ground state.", "Another structure of this formula, one built by analogy with a form of Ba₂Ag₅Al₅, in space group Amm2, lies 25 meV per atom below the crystal."]}, "run_times": {"this_property": ["Our DFT code, r²SCAN single point with Bader charges (12 atoms, 288 k-points): 35 s on 16 vCPUs (Intel Xeon)."]}}